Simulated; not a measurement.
{"material": "amorphous Al₀.₈Si₀.₂O₁.₆ on monolayer WSe₂", "family": "amorphous insulators on monolayer channels", "design": {"channel": "WSe2", "host": "Al", "guest": "Si", "share": 0.2, "nitrogen": 0}, "what": "one periodic stack of amorphous Al₀.₈Si₀.₂O₁.₆ and monolayer WSe₂, with two interfaces", "formula": "Al44W12H8O92Se24Si11", "method": "A stack is periodic, with one perfect trigonal prismatic sheet of 12 formula units between the two faces of a film of the insulator. The film was melted and quenched alone by the learned potential PET-MAD, with every mass set to 25 u, and four hydrogens on each face, which extra anions balance (two H₂O in an oxide). Restraints kept it within 21 Å, the anions apart, and each hydrogen on an anion near its face. That potential, with D3's dispersion, laid the sheet on the film and set the stack's height. Then r²SCAN+rVV10 relaxed its atoms for up to about eight steps at Γ, and r²SCAN at one other k-point lined up the sheet and the film's middle by the potentials at their atoms. The insulator's edges are medians over 6 cells of the glass alone, which PET-MAD quenched and r²SCAN relaxed. They are from PBE0 with 1/ε∞ of exact exchange, in one snapshot of PET-MAD's zero-point and 300 K vibrations. The sheet is cut from the 2H crystal, as r²SCAN+rVV10 relaxes that. Its edges are the free sheet's in HSE06, each moved as spin–orbit coupling moves r²SCAN's. The code is our DFT code, but for the crystal, the spin–orbit shifts and the glass's ε∞, which are VASP's.", "check_against_measurements": {"summary": "This method failed its check, against 20 barriers for holes by photoemission on MoS₂ and WS₂ of one or more layers. A change of insulator was 1.31 eV off (root mean square), where 0.5 was allowed and predicting no change gives 1.28. The values were 1.0 eV off, and the worst, one each of TiO₂ and ZnO, 2.5 eV. Three changes of channel on silica were 0.95 eV off, against 0.57. Six conduction edges by internal photoemission were from 0.4 eV too low to 1.4 eV too high. These figures are from before hydrogen was tethered to the anions in the melt. The channel's gap, which the barrier for electrons subtracts, is unchecked, as are the density, the permittivity and the bonds.", "properties": {}}, "caveats": ["The barriers rest on the dipoles of the film's faces, which the potential and the assumed amount of hydrogen set, and the standard errors leave that out. The potential feels no long-range field, and nothing keeps a film unpolarised. So a stack's barriers are for the film's middle, between faces whose own can differ by 2 eV. An insulator that is grown on a sheet may meet it quite differently, and its screening of the sheet's gap isn't included.", "A stack has a gap if r²SCAN gives it over 0.3 eV at its one k-point. The others are averaged in, and the mean is unsound if they are the majority.", "By our own rule, a cell is partly crystallised if its cations' strongest Bragg peak is over half a perfect crystal's. Glassy ones have 0.15 to 0.4 of it, and some lie between.", "The hybrid's gaps of these glasses can miss those of real films by about 2 eV either way. Silica's is 9.9 eV against a measured 8.9 (Afanas'ev and Stesmans, 2000).", "The quick quench leaves defects in some films, such as molecules of water, or silicon with under four anions."], "this_stack": {"electron_barrier_ev": 1.802, "hole_barrier_ev": 3.969, "r2scan_gap_at_one_k_point_ev": 2.172}, "mean_of_all_stacks": {"electron_barrier_ev": 1.644, "hole_barrier_ev": 4.126, "percent_with_a_gap": 100.0}, "partly_crystallised": false, "strongest_bragg_peak_of_the_cations": 0.193, "closest_pair_across_without_hydrogen": {"atoms": "Se–Al", "angstrom": 2.58}, "hydrogens_on_no_anion": 0, "oxygens_with_two_or_more_hydrogens": 0, "silicons_with_under_four_anions": 0, "quench_ps": 14.1, "structure_from_learned_potential": {"lattice_angstrom": [[11.424, 0.0, 0.0], [-5.712, 9.894, 0.0], [0.0, 0.0, 26.608]], "sites_fractional": [["W", 0.2074, 0.6939, 0.0497], ["Se", 0.874, 0.3592, 0.9862], ["Se", 0.8735, 0.3617, 0.1115], ["W", 0.3744, 0.0287, 0.0502], ["Se", 0.0423, 0.6963, 0.987], ["Se", 0.0398, 0.6936, 0.1116], ["W", 0.2074, 0.1956, 0.0507], ["Se", 0.876, 0.8631, 0.9871], ["Se", 0.874, 0.8607, 0.1119], ["W", 0.3735, 0.5272, 0.0495], ["Se", 0.0411, 0.1941, 0.9875], ["Se", 0.0397, 0.1948, 0.1129], ["W", 0.5408, 0.8611, 0.0498], ["Se", 0.2073, 0.5273, 0.9871], ["Se", 0.2071, 0.5273, 0.1123], ["W", 0.5416, 0.3615, 0.0488], ["Se", 0.2088, 0.0311, 0.9888], ["Se", 0.2075, 0.0281, 0.1131], ["W", 0.7089, 0.6952, 0.0486], ["Se", 0.3735, 0.3604, 0.9871], ["Se", 0.376, 0.3623, 0.112], ["W", 0.8738, 0.0281, 0.05], ["Se", 0.5404, 0.6943, 0.9869], ["Se", 0.5419, 0.6934, 0.1118], ["W", 0.7071, 0.194, 0.0494], ["Se", 0.374, 0.8618, 0.9875], ["Se", 0.3739, 0.8606, 0.1123], ["W", 0.8753, 0.5274, 0.0479], ["Se", 0.5401, 0.1937, 0.9868], ["Se", 0.5417, 0.1962, 0.1121], ["W", 0.0417, 0.8626, 0.0499], ["Se", 0.7075, 0.5279, 0.9855], ["Se", 0.7113, 0.5289, 0.1093], ["W", 0.0405, 0.3608, 0.0497], ["Se", 0.707, 0.0269, 0.9872], ["Se", 0.7065, 0.0278, 0.1123], ["O", 0.8951, 0.1271, 0.4251], ["Al", 0.6754, 0.2696, 0.4787], ["Al", 0.1843, 0.2463, 0.8085], ["Al", 0.5986, 0.6268, 0.5701], ["O", 0.4226, 0.0449, 0.6557], ["Al", 0.4375, 0.2363, 0.8263], ["Al", 0.8322, 0.6255, 0.6389], ["O", 0.113, 0.966, 0.5519], ["O", 0.9525, 0.7118, 0.5913], ["O", 0.5616, 0.5283, 0.7276], ["O", 0.963, 0.2998, 0.5966], ["Al", 0.7323, 0.8079, 0.4767], ["Al", 0.9338, 0.9141, 0.6669], ["O", 0.3417, 0.8977, 0.2476], ["O", 0.7173, 0.3157, 0.5933], ["Al", 0.6247, 0.3899, 0.5744], ["Al", 0.837, 0.1064, 0.4855], ["O", 0.8329, 0.5739, 0.2423], ["O", 0.909, 0.5461, 0.3683], ["Si", 0.1697, 0.7541, 0.4511], ["O", 0.4427, 0.4753, 0.5671], ["O", 0.9342, 0.9909, 0.7207], ["O", 0.5431, 0.1693, 0.4398], ["O", 0.0943, 0.6429, 0.2484], ["Al", 0.5699, 0.1744, 0.6284], ["O", 0.5851, 0.4814, 0.2037], ["O", 0.4908, 0.6693, 0.2581], ["O", 0.2826, 0.0019, 0.7323], ["O", 0.7744, 0.2094, 0.51], ["Al", 0.5139, 0.1671, 0.3771], ["O", 0.1871, 0.3133, 0.6091], ["O", 0.4373, 0.54, 0.3475], ["O", 0.3834, 0.0386, 0.5331], ["Al", 0.7181, 0.6656, 0.7355], ["O", 0.2445, 0.5178, 0.2849], ["O", 0.6268, 0.385, 0.5078], ["O", 0.4283, 0.0881, 0.8498], ["O", 0.5562, 0.0898, 0.7671], ["Al", 0.5765, 0.9467, 0.3221], ["Al", 0.6071, 0.9099, 0.5656], ["Al", 0.2317, 0.9779, 0.8383], ["Al", 0.8998, 0.7887, 0.8077], ["O", 0.7423, 0.786, 0.7836], ["Al", 0.2965, 0.2474, 0.4188], ["O", 0.1495, 0.6164, 0.3486], ["Al", 0.0301, 0.8233, 0.3593], ["O", 0.8754, 0.763, 0.3244], ["O", 0.2857, 0.604, 0.7615], ["Al", 0.3502, 0.3177, 0.61], ["O", 0.5208, 0.3808, 0.8605], ["O", 0.5704, 0.9047, 0.8328], ["Al", 0.5178, 0.4458, 0.3497], ["Al", 0.8109, 0.8547, 0.3626], ["O", 0.1358, 0.5128, 0.6646], ["O", 0.7156, 0.7785, 0.4139], ["Al", 0.2608, 0.924, 0.6713], ["O", 0.0082, 0.3729, 0.3889], ["Si", 0.0122, 0.2312, 0.3865], ["O", 0.8331, 0.6305, 0.7703], ["O", 0.3224, 0.3756, 0.7703], ["O", 0.6302, 0.2292, 0.6898], ["O", 0.7532, 0.7601, 0.2312], ["O", 0.0514, 0.6208, 0.7562], ["Al", 0.3109, 0.8268, 0.3539], ["Al", 0.0864, 0.3511, 0.6512], ["O", 0.0746, 0.8691, 0.7952], ["O", 0.6412, 0.6383, 0.5015], ["O", 0.7022, 0.106, 0.2926], ["O", 0.2315, 0.8499, 0.5994], ["Si", 0.9475, 0.1326, 0.7391], ["O", 0.6259, 0.7791, 0.5872], ["O", 0.8169, 0.382, 0.7647], ["Al", 0.0853, 0.2964, 0.556], ["Al", 0.7592, 0.2823, 0.2912], ["Al", 0.0449, 0.9506, 0.4447], ["Al", 0.839, 0.0716, 0.2932], ["O", 0.4256, 0.7731, 0.3281], ["O", 0.47, 0.007, 0.3488], ["O", 0.8593, 0.5349, 0.684], ["O", 0.9717, 0.1692, 0.3307], ["O", 0.4194, 0.264, 0.3703], ["Al", 0.1706, 0.825, 0.2586], ["O", 0.7992, 0.3938, 0.4412], ["Al", 0.5914, 0.4863, 0.4665], ["O", 0.4916, 0.6196, 0.8301], ["O", 0.1612, 0.259, 0.3996], ["Al", 0.27, 0.0913, 0.5209], ["O", 0.649, 0.4875, 0.401], ["Al", 0.3294, 0.3969, 0.5159], ["O", 0.0478, 0.2482, 0.7012], ["O", 0.7088, 0.9394, 0.5048], ["Al", 0.9632, 0.9864, 0.5489], ["Al", 0.8866, 0.7429, 0.2575], ["Al", 0.6087, 0.7838, 0.819], ["O", 0.0465, 0.8554, 0.2386], ["O", 0.8094, 0.74, 0.6784], ["O", 0.2308, 0.7779, 0.7017], ["O", 0.2862, 0.2376, 0.5436], ["O", 0.1525, 0.9061, 0.8955], ["O", 0.1772, 0.8524, 0.3269], ["O", 0.0821, 0.5924, 0.4449], ["O", 0.2118, 0.3961, 0.8448], ["Si", 0.4334, 0.3786, 0.7291], ["O", 0.613, 0.4999, 0.2935], ["O", 0.0972, 0.9145, 0.6523], ["O", 0.2935, 0.8641, 0.8119], ["Si", 0.0879, 0.8504, 0.596], ["O", 0.3033, 0.8239, 0.4184], ["O", 0.989, 0.9484, 0.3833], ["Al", 0.7208, 0.2157, 0.7419], ["Al", 0.0943, 0.5174, 0.2896], ["O", 0.688, 0.5529, 0.5988], ["O", 0.4801, 0.2657, 0.6032], ["O", 0.1869, 0.4063, 0.5104], ["O", 0.0692, 0.8101, 0.4266], ["O", 0.4375, 0.8413, 0.55], ["Si", 0.3259, 0.8818, 0.5471], ["Al", 0.4734, 0.9769, 0.8175], ["Al", 0.7958, 0.2257, 0.578], ["O", 0.6607, 0.3086, 0.2482], ["O", 0.9309, 0.3824, 0.2869], ["Al", 0.338, 0.5264, 0.8015], ["O", 0.2131, 0.0892, 0.4569], ["O", 0.4111, 0.392, 0.4582], ["O", 0.198, 0.7922, 0.5091], ["Si", 0.889, 0.5329, 0.7436], ["O", 0.8629, 0.0172, 0.2354], ["O", 0.7222, 0.9179, 0.327], ["O", 0.8048, 0.1273, 0.74], ["O", 0.0183, 0.1629, 0.7942], ["O", 0.9134, 0.8946, 0.4899], ["O", 0.8683, 0.7918, 0.8706], ["O", 0.6568, 0.0686, 0.5968], ["Al", 0.181, 0.6087, 0.7169], ["O", 0.4656, 0.2667, 0.7571], ["Si", 0.7617, 0.4356, 0.3901], ["O", 0.976, 0.1373, 0.5261], ["O", 0.9073, 0.956, 0.6079], ["O", 0.6806, 0.3053, 0.3504], ["Si", 0.6758, 0.4533, 0.2437], ["Si", 0.0368, 0.5241, 0.3904], ["Al", 0.5924, 0.6133, 0.2383], ["O", 0.3693, 0.3296, 0.6753], ["Al", 0.1807, 0.8208, 0.7609], ["Al", 0.4605, 0.1224, 0.7216], ["O", 0.2528, 0.149, 0.8299], ["Si", 0.3925, 0.6163, 0.3065], ["H", 0.3704, 0.878, 0.2163], ["H", 0.7786, 0.8586, 0.2298], ["H", 0.0003, 0.604, 0.2366], ["H", 0.9492, 0.0529, 0.2191], ["H", 0.5309, 0.4674, 0.8517], ["H", 0.1306, 0.3969, 0.8535], ["H", 0.9516, 0.8289, 0.8897], ["H", 0.1598, 0.828, 0.9032]]}, "structure_after_r2scan": {"lattice_angstrom": [[11.424, 0.0, 0.0], [-5.712, 9.894, 0.0], [0.0, 0.0, 26.608]], "sites_fractional": [["W", 0.2424, 0.714, 0.0572], ["Se", 0.908, 0.3798, 0.9939], ["Se", 0.9081, 0.3814, 0.1195], ["W", 0.4088, 0.0489, 0.0572], ["Se", 0.0769, 0.7153, 0.994], ["Se", 0.0752, 0.7151, 0.1192], ["W", 0.2414, 0.2136, 0.0567], ["Se", 0.9086, 0.881, 0.9942], ["Se", 0.9118, 0.8831, 0.1191], ["W", 0.4065, 0.5449, 0.0578], ["Se", 0.0745, 0.2141, 0.994], ["Se", 0.0748, 0.2142, 0.1196], ["W", 0.5754, 0.8808, 0.0585], ["Se", 0.2424, 0.5474, 0.9943], ["Se", 0.24, 0.5466, 0.1203], ["W", 0.5748, 0.3809, 0.0566], ["Se", 0.2437, 0.0493, 0.9938], ["Se", 0.2418, 0.0481, 0.12], ["W", 0.7434, 0.7141, 0.0577], ["Se", 0.4078, 0.381, 0.9937], ["Se", 0.4063, 0.3771, 0.1194], ["W", 0.9075, 0.0477, 0.0569], ["Se", 0.5751, 0.7137, 0.9958], ["Se", 0.574, 0.7097, 0.1216], ["W", 0.7409, 0.2141, 0.057], ["Se", 0.4103, 0.8816, 0.9949], ["Se", 0.4076, 0.8814, 0.12], ["W", 0.9095, 0.5477, 0.0561], ["Se", 0.5746, 0.2142, 0.9937], ["Se", 0.5752, 0.2154, 0.1199], ["W", 0.0772, 0.8828, 0.0565], ["Se", 0.7419, 0.5486, 0.9937], ["Se", 0.7445, 0.5461, 0.1185], ["W", 0.0748, 0.3811, 0.057], ["Se", 0.7394, 0.0457, 0.9945], ["Se", 0.7424, 0.0493, 0.1202], ["O", 0.8857, 0.1198, 0.4236], ["Al", 0.6655, 0.2597, 0.4773], ["Al", 0.1755, 0.2442, 0.807], ["Al", 0.5908, 0.6197, 0.5683], ["O", 0.4106, 0.0373, 0.6545], ["Al", 0.4265, 0.2302, 0.825], ["Al", 0.8242, 0.619, 0.6367], ["O", 0.1058, 0.9603, 0.5506], ["O", 0.9443, 0.7048, 0.5889], ["O", 0.5499, 0.5188, 0.7226], ["O", 0.9534, 0.2956, 0.5943], ["Al", 0.7249, 0.8004, 0.4746], ["Al", 0.9238, 0.9087, 0.6651], ["O", 0.3402, 0.8931, 0.2465], ["O", 0.706, 0.3059, 0.5924], ["Al", 0.6149, 0.3813, 0.5733], ["Al", 0.8273, 0.0984, 0.484], ["O", 0.8314, 0.5811, 0.2419], ["O", 0.8993, 0.534, 0.3668], ["Si", 0.1634, 0.7475, 0.4485], ["O", 0.4343, 0.4691, 0.5653], ["O", 0.9251, 0.9847, 0.7194], ["O", 0.5332, 0.1584, 0.4387], ["O", 0.0889, 0.6382, 0.2474], ["Al", 0.5584, 0.1664, 0.6275], ["O", 0.5818, 0.4912, 0.2099], ["O", 0.4973, 0.6712, 0.254], ["O", 0.2704, 0.9951, 0.7313], ["O", 0.7639, 0.1997, 0.5091], ["Al", 0.5075, 0.1572, 0.3756], ["O", 0.1784, 0.3112, 0.6066], ["O", 0.4352, 0.533, 0.3427], ["O", 0.3764, 0.0319, 0.5331], ["Al", 0.7039, 0.6584, 0.7312], ["O", 0.2454, 0.5192, 0.2803], ["O", 0.6171, 0.3745, 0.5069], ["O", 0.4156, 0.0824, 0.8497], ["O", 0.5436, 0.083, 0.7665], ["Al", 0.5727, 0.9423, 0.3187], ["Al", 0.5977, 0.9011, 0.5643], ["Al", 0.2182, 0.9738, 0.8393], ["Al", 0.8841, 0.7916, 0.8027], ["O", 0.7268, 0.7833, 0.7757], ["Al", 0.2899, 0.2381, 0.4182], ["O", 0.143, 0.607, 0.3467], ["Al", 0.0288, 0.8252, 0.3563], ["O", 0.8745, 0.7674, 0.3214], ["O", 0.2752, 0.599, 0.7607], ["Al", 0.3395, 0.3111, 0.6082], ["O", 0.5133, 0.377, 0.8574], ["O", 0.5588, 0.8978, 0.8317], ["Al", 0.5114, 0.4358, 0.35], ["Al", 0.8065, 0.8524, 0.3605], ["O", 0.1233, 0.5064, 0.6644], ["O", 0.711, 0.7746, 0.4117], ["Al", 0.2493, 0.9168, 0.6708], ["O", 0.0039, 0.3662, 0.3887], ["Si", 0.0063, 0.2245, 0.3861], ["O", 0.8207, 0.6281, 0.7676], ["O", 0.3135, 0.3723, 0.7684], ["O", 0.6185, 0.2212, 0.6888], ["O", 0.7622, 0.7775, 0.2245], ["O", 0.0386, 0.6143, 0.756], ["Al", 0.3074, 0.8167, 0.3518], ["Al", 0.0763, 0.3466, 0.6488], ["O", 0.0593, 0.8626, 0.7948], ["O", 0.6351, 0.6313, 0.4999], ["O", 0.6959, 0.1021, 0.2886], ["O", 0.2216, 0.8412, 0.5977], ["Si", 0.9371, 0.127, 0.7367], ["O", 0.6161, 0.7705, 0.5861], ["O", 0.8027, 0.3769, 0.7636], ["Al", 0.0753, 0.2921, 0.5536], ["Al", 0.7534, 0.2799, 0.2874], ["Al", 0.0383, 0.9426, 0.4436], ["Al", 0.837, 0.0749, 0.2915], ["O", 0.4241, 0.7668, 0.3249], ["O", 0.4657, 0.9979, 0.3474], ["O", 0.851, 0.5298, 0.6824], ["O", 0.9697, 0.1649, 0.3301], ["O", 0.4109, 0.2533, 0.3703], ["Al", 0.1687, 0.821, 0.2568], ["O", 0.7904, 0.382, 0.4399], ["Al", 0.5835, 0.477, 0.4661], ["O", 0.4879, 0.6166, 0.8276], ["O", 0.154, 0.2501, 0.4003], ["Al", 0.2638, 0.0852, 0.5201], ["O", 0.6404, 0.4753, 0.4025], ["Al", 0.32, 0.3906, 0.5142], ["O", 0.0342, 0.238, 0.6969], ["O", 0.7005, 0.9308, 0.5034], ["Al", 0.9562, 0.9814, 0.547], ["Al", 0.8854, 0.7493, 0.2545], ["Al", 0.6061, 0.782, 0.8185], ["O", 0.0487, 0.8577, 0.2378], ["O", 0.8, 0.7339, 0.675], ["O", 0.2167, 0.7706, 0.7013], ["O", 0.2776, 0.2312, 0.542], ["O", 0.1303, 0.9131, 0.8958], ["O", 0.1751, 0.8462, 0.3254], ["O", 0.0735, 0.586, 0.4429], ["O", 0.2076, 0.3942, 0.8432], ["Si", 0.421, 0.3698, 0.7271], ["O", 0.6253, 0.4703, 0.3037], ["O", 0.0871, 0.9074, 0.6505], ["O", 0.2788, 0.8594, 0.8122], ["Si", 0.0793, 0.8437, 0.5942], ["O", 0.298, 0.8129, 0.4163], ["O", 0.9848, 0.9456, 0.3824], ["Al", 0.7084, 0.209, 0.7413], ["Al", 0.0912, 0.5109, 0.287], ["O", 0.6798, 0.5452, 0.5968], ["O", 0.4699, 0.2592, 0.6023], ["O", 0.1775, 0.3995, 0.5078], ["O", 0.0653, 0.8057, 0.4236], ["O", 0.428, 0.8321, 0.5482], ["Si", 0.317, 0.8739, 0.5456], ["Al", 0.4602, 0.97, 0.8175], ["Al", 0.7849, 0.2164, 0.5769], ["O", 0.6676, 0.3166, 0.2424], ["O", 0.9279, 0.3737, 0.2848], ["Al", 0.3326, 0.5245, 0.8], ["O", 0.2066, 0.0802, 0.4561], ["O", 0.4031, 0.3844, 0.4574], ["O", 0.1911, 0.788, 0.5064], ["Si", 0.8768, 0.5284, 0.7426], ["O", 0.8718, 0.028, 0.234], ["O", 0.7206, 0.9183, 0.3245], ["O", 0.7945, 0.1225, 0.7383], ["O", 0.0102, 0.1616, 0.7913], ["O", 0.9064, 0.8876, 0.4885], ["O", 0.8301, 0.8046, 0.8623], ["O", 0.6466, 0.059, 0.5957], ["Al", 0.1683, 0.6022, 0.7168], ["O", 0.4538, 0.2595, 0.7554], ["Si", 0.752, 0.423, 0.3885], ["O", 0.9675, 0.1313, 0.5242], ["O", 0.8998, 0.9511, 0.6059], ["O", 0.6754, 0.289, 0.35], ["Si", 0.6748, 0.4598, 0.2478], ["Si", 0.0289, 0.5161, 0.3885], ["Al", 0.5947, 0.6467, 0.2131], ["O", 0.3526, 0.3156, 0.6738], ["Al", 0.167, 0.8157, 0.7609], ["Al", 0.4483, 0.1154, 0.7206], ["O", 0.2425, 0.1453, 0.8277], ["Si", 0.3957, 0.6125, 0.3013], ["H", 0.3727, 0.8852, 0.214], ["H", 0.7964, 0.8792, 0.2239], ["H", 0.9938, 0.6021, 0.2369], ["H", 0.9551, 0.0762, 0.2157], ["H", 0.5235, 0.4635, 0.8486], ["H", 0.1361, 0.4005, 0.8596], ["H", 0.9006, 0.8444, 0.8874], ["H", 0.1034, 0.8201, 0.902]]}, "definitions": "The barrier for holes is the channel's valence edge less the insulator's, and that for electrons is the insulator's conduction edge less the channel's. By our own rule, the glass's valence edge passes over one filled level for every 20 anions, which in oxides usually puts it 0.2 to 0.7 eV under the highest, and with nitrogen can put it further. Its conduction edge passes over up to as many empty levels that are spread over fewer than ten atoms.", "run_times": ["r²SCAN and HSE06 on the channel in our DFT code, 2 runs (3 to 12 atoms): 24 to 45 s each on 16 vCPUs (AMD EPYC, Intel Xeon).", "melt, quench and vibrations of the glass with PET-MAD, 6 runs (117 atoms): 1,820 to 1,961 s each on 4 vCPUs (AMD EPYC).", "r²SCAN relaxation of the glass in our DFT code, 6 runs (117 atoms): 81 to 266 s each on 16 vCPUs (AMD EPYC).", "levels of the glass in our DFT code, once with HSE06 and twice with dielectric-dependent PBE0, 6 runs (117 atoms): 115 to 319 s each on 16 vCPUs (AMD EPYC).", "melt and quench of the film with PET-MAD, 16 runs (155 atoms): 1,679 to 3,395 s each on 4 vCPUs (AMD EPYC, Intel Xeon).", "relaxation of the sheet on the film with PET-MAD and D3, 16 runs (191 atoms): 512 to 1,064 s each on 4 vCPUs (AMD EPYC).", "r²SCAN+rVV10 relaxation of the stack in our DFT code, 16 runs (191 atoms): 76 to 175 s each on 16 vCPUs (AMD EPYC, Intel Xeon)."]}